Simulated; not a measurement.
{"material": "amorphous SiO₂/largely crystalline HfO₂ with an oxide layer of 75% V and 25% Ta", "family": "dipole layers between amorphous silica and largely crystalline hafnia", "design": {"dopant": "Ta", "codopant": "V", "share": 75}, "added_cations_1e14_per_cm2": {"Ta": 1.81, "V": 5.44}, "method": "Learned potentials made this structure. NEP89 quenched the two films, and PET-MAD relaxed them, and then, with every mass set to 25 u, melted the middle of the stack at 5000 K, held it at 3200 K for 4.5 ps, cooled it to 1400 K in 9 ps and then to 100 K, and relaxed it. r²SCAN at 500 eV (PAW, Γ point, dipole correction) then relaxed it for up to 12 steps, towards 0.12 eV/Å. Atoms tagged 0 stayed where the potentials put them, and those tagged 2 moved as one body. The undoped stacks' and crystalline oxides' values were calculated beforehand in the DFT code, with the same PAW files. A threshold shift is the vacuum step of a blank, which is the same stack with a layer of HfO₂, less this stack's.", "check_against_measurements": "This method missed its check: for six elements, differences between mean shifts were 0.32 V off, where 0.25 was allowed and predicting no change gives 0.44. That supports a large change's direction, and not its size. The other quantities are unchecked. No measured shift was compared for V.", "limits": "There is no silicon channel, gate metal or fixed charge, and the layer was put at the interface by hand. The potentials have no explicit long-range electrostatics. PET-MAD's energies favour large dipoles more than r²SCAN's do, so it probably exaggerates differences between layers. The slab's free faces can set its gap. The melt's height is fixed by an assumed volume for each oxide, which the added thickness mostly repeats.", "note": "This is one small glass. Its step scatters from glass to glass by 0.6 to 1.2 V, depending on the layer, so only the mean of many is a prediction. A state's shares are as the DFT code divides it among the atoms, and another division would give other shares.", "zero_of_the_shifts": "The blank only adds HfO₂ to HfO₂, which should shift nothing, yet its vacuum step lies 0.26 ± 0.05 V from that of the stack with no layer, for an unknown cause. So the zero of these shifts is unsure by about that much, and those from the blank were mostly more negative than the measured ones.", "threshold_shift_of_all_cells_V": {"mean": -0.383, "standard_error": 0.068, "cells": 124, "mean_from_the_stack_with_no_layer": -0.123}, "r2SCAN": {"vacuum_step_hafnia_less_silica_eV": -0.76, "slab_gap_eV": 1.537, "highest_filled_state_shares": {"Si": 0.0, "O": 0.96, "Hf": 0.04, "V": 0.0, "Ta": 0.0}, "lowest_empty_state_shares": {"Si": 0.01, "O": 0.24, "Hf": 0.0, "V": 0.74, "Ta": 0.0}, "threshold_shift_V": -1.322, "largest_force_left_eV_per_angstrom": 0.115, "dopants": {"Ta": {"effective_coordination_number": 4.53, "oxygen_bond_angstrom": 1.903, "share_of_its_oxygens_on_Si": 0.2, "share_of_its_oxygens_on_Hf": 0.6}, "V": {"effective_coordination_number": 3.9, "oxygen_bond_angstrom": 1.717, "share_of_its_oxygens_on_Si": 0.23, "share_of_its_oxygens_on_Hf": 0.45}}, "Si_O_Si_bridges": 44, "oxygens_on_one_Si": 8, "O_O_bonds": 0}, "structure_from_the_learned_potentials": {"cell_angstrom": [10.5, 10.5, 30.0], "elements": "Si Si Si O O Si O Si O O O O O Si O Si O Si O O O Si O O Si O O O O O Si Si Si O Si Si O Si O O O O Si O Si O O O O O Si Si O O O Si Si O O O Si O O Si O O O O O O O O Hf O O O Hf O O O O O O O O O O O Hf Hf O O O O Hf O Hf Hf Hf Hf Hf O O O O Hf O Hf O Hf Hf O O O O Hf O O Hf O Hf Hf Hf O O Hf Hf O Hf Hf O O O O Hf O O O O O O O O O O O O V O O O V O O O O Ta O Ta V O V O O O V O V O O O O", "tags": "1000001001111010101000100000111111001100000110100011111111101111011010001222122122122221111112211121212112121222112111222112211122122121112212211111111111111111111111111111", "positions_angstrom": [[6.751, 5.345, 11.078], [4.351, 6.326, 8.84], [2.448, 8.462, 7.991], [2.838, 4.144, 6.151], [7.627, 9.33, 5.294], [5.653, 1.527, 7.741], [5.179, 0.687, 9.058], [7.677, 0.293, 5.988], [6.146, 0.677, 6.421], [2.124, 4.373, 14.623], [6.93, 0.442, 13.019], [3.782, 6.252, 10.35], [3.697, 3.592, 18.582], [7.079, 5.138, 6.094], [7.445, 8.624, 11.442], [1.261, 4.443, 6.401], [2.631, 3.996, 10.215], [0.442, 7.311, 6.342], [5.021, 8.906, 10.581], [1.574, 8.473, 6.608], [0.241, 3.421, 5.6], [9.214, 2.897, 5.916], [7.688, 4.431, 12.011], [8.537, 1.519, 5.257], [8.112, 7.9, 5.924], [5.745, 7.101, 8.682], [7.882, 7.853, 7.544], [10.353, 6.924, 7.793], [0.13, 3.357, 10.185], [9.296, 10.296, 12.011], [0.226, 7.315, 9.348], [9.028, 8.753, 11.563], [8.744, 3.59, 12.874], [0.68, 5.936, 10.094], [7.291, 6.694, 8.534], [4.309, 4.074, 6.83], [4.272, 6.43, 14.6], [5.927, 8.206, 11.768], [3.362, 9.729, 8.339], [4.557, 2.524, 7.142], [8.149, 4.062, 5.532], [8.451, 0.153, 7.406], [8.473, 1.536, 8.274], [9.608, 8.159, 10.161], [4.221, 10.085, 9.74], [7.405, 5.312, 7.685], [1.452, 8.358, 9.254], [3.285, 7.091, 7.906], [7.002, 2.208, 8.344], [9.685, 7.836, 5.489], [0.844, 8.04, 13.126], [10.185, 1.899, 10.663], [7.733, 6.103, 9.992], [5.523, 4.381, 10.559], [9.396, 2.289, 12.05], [1.766, 10.407, 14.7], [1.897, 0.016, 11.729], [9.084, 1.238, 9.71], [0.908, 0.895, 10.812], [4.376, 4.826, 8.264], [3.931, 4.719, 10.904], [8.121, 2.578, 13.956], [4.774, 3.822, 14.999], [1.162, 4.447, 9.621], [0.984, 4.418, 8.021], [3.283, 0.186, 10.922], [9.762, 7.914, 12.768], [9.368, 2.627, 7.514], [5.526, 8.511, 13.305], [7.318, 6.586, 5.359], [1.026, 5.926, 5.763], [5.529, 4.662, 5.904], [3.987, 8.001, 19.432], [3.805, 6.469, 22.92], [6.292, 1.222, 24.679], [3.805, 9.968, 22.922], [6.64, 2.949, 20.514], [6.335, 6.469, 22.723], [1.088, 6.465, 22.744], [1.904, 4.187, 20.605], [6.292, 4.72, 24.677], [3.493, 1.215, 24.74], [0.644, 2.68, 18.6], [8.732, 8.216, 24.743], [1.047, 4.715, 24.7], [6.292, 8.225, 24.673], [9.062, 2.962, 22.928], [5.368, 1.271, 16.75], [1.314, 10.183, 20.718], [6.163, 10.086, 20.495], [5.137, 8.338, 21.022], [8.55, 3.199, 20.332], [9.268, 4.812, 17.876], [6.334, 9.976, 22.719], [2.344, 6.466, 24.323], [9.863, 8.591, 16.981], [1.227, 7.426, 17.051], [7.034, 1.861, 17.493], [10.18, 1.214, 23.223], [9.241, 8.307, 19.19], [7.585, 9.967, 24.307], [10.202, 5.027, 21.117], [1.089, 9.967, 22.742], [5.172, 1.408, 21.098], [3.002, 6.146, 19.639], [2.344, 2.964, 24.323], [10.431, 3.763, 15.572], [10.177, 4.713, 23.225], [5.088, 6.157, 18.205], [7.585, 6.466, 24.31], [2.344, 9.966, 24.324], [9.062, 9.964, 22.926], [10.329, 8.103, 20.978], [9.211, 1.767, 17.298], [6.337, 2.965, 22.72], [0.005, 3.072, 20.497], [7.697, 3.607, 16.357], [0.467, 6.933, 18.773], [7.585, 2.963, 24.309], [3.492, 8.216, 24.739], [4.923, 4.718, 23.204], [1.135, 6.349, 20.649], [3.428, 2.985, 20.561], [1.089, 2.96, 22.741], [3.808, 2.967, 22.924], [7.185, 5.411, 17.68], [4.123, 10.294, 17.01], [0.252, 10.118, 18.897], [4.922, 8.22, 23.201], [4.925, 1.218, 23.203], [2.394, 8.454, 20.509], [1.048, 8.217, 24.7], [8.731, 4.713, 24.741], [6.511, 3.665, 18.573], [10.178, 8.216, 23.225], [5.01, 4.211, 20.995], [10.355, 1.152, 21.148], [2.54, 0.826, 17.826], [1.049, 1.218, 24.7], [8.735, 1.212, 24.742], [5.995, 6.561, 11.838], [9.062, 6.466, 22.931], [3.491, 4.718, 24.738], [7.922, 9.383, 20.092], [0.262, 6.333, 15.557], [1.136, 8.85, 14.545], [2.51, 5.736, 17.063], [3.612, 5.253, 18.268], [2.788, 8.489, 17.655], [6.896, 1.234, 19.356], [7.626, 10.188, 16.99], [8.422, 0.865, 13.246], [0.829, 0.664, 15.802], [6.654, 6.142, 15.919], [5.197, 8.659, 16.292], [2.504, 1.2, 20.604], [5.807, 7.581, 15.01], [7.702, 8.301, 15.05], [0.722, 1.027, 17.693], [3.823, 4.801, 14.216], [1.561, 8.923, 11.957], [8.611, 9.394, 15.945], [9.904, 4.64, 13.273], [3.841, 4.493, 12.487], [9.043, 0.057, 14.707], [9.363, 3.514, 16.813], [1.375, 6.504, 13.265], [0.665, 5.236, 14.362], [4.913, 9.726, 18.888], [7.928, 6.953, 18.658], [3.243, 10.281, 15.236], [1.781, 0.627, 13.238]]}, "structure_after_r2SCAN": {"cell_angstrom": [10.5, 10.5, 30.0], "elements": "Si Si Si O O Si O Si O O O O O Si O Si O Si O O O Si O O Si O O O O O Si Si Si O Si Si O Si O O O O Si O Si O O O O O Si Si O O O Si Si O O O Si O O Si O O O O O O O O Hf O O O Hf O O O O O O O O O O O Hf Hf O O O O Hf O Hf Hf Hf Hf Hf O O O O Hf O Hf O Hf Hf O O O O Hf O O Hf O Hf Hf Hf O O Hf Hf O Hf Hf O O O O Hf O O O O O O O O O O O O V O O O V O O O O Ta O Ta V O V O O O V O V O O O O", "tags": "1000001001111010101000100000111111001100000110100011111111101111011010001222122122122221111112211121212112121222112111222112211122122121112212211111111111111111111111111111", "positions_angstrom": [[6.71, 5.432, 11.121], [4.351, 6.326, 8.84], [2.448, 8.462, 7.991], [2.838, 4.144, 6.151], [7.627, 9.33, 5.294], [5.653, 1.527, 7.741], [5.147, 0.724, 9.063], [7.677, 0.293, 5.988], [6.146, 0.677, 6.421], [2.031, 4.594, 14.792], [6.865, 0.653, 12.931], [3.757, 6.318, 10.34], [3.489, 3.901, 18.695], [7.079, 5.138, 6.094], [7.412, 8.734, 11.413], [1.261, 4.443, 6.401], [2.59, 4.066, 10.246], [0.442, 7.311, 6.342], [4.987, 8.957, 10.566], [1.574, 8.473, 6.608], [0.241, 3.421, 5.6], [9.214, 2.897, 5.916], [7.643, 4.535, 12.067], [8.537, 1.519, 5.257], [8.112, 7.9, 5.924], [5.745, 7.101, 8.682], [7.882, 7.853, 7.544], [10.353, 6.924, 7.793], [0.078, 3.415, 10.171], [9.26, 10.403, 12.025], [0.201, 7.356, 9.352], [8.995, 8.858, 11.562], [8.752, 3.722, 12.886], [0.637, 5.974, 10.094], [7.291, 6.694, 8.534], [4.309, 4.074, 6.83], [4.075, 6.693, 14.617], [5.901, 8.314, 11.769], [3.362, 9.729, 8.339], [4.557, 2.524, 7.142], [8.149, 4.062, 5.532], [8.451, 0.153, 7.406], [8.473, 1.536, 8.274], [9.597, 8.228, 10.17], [4.179, 10.13, 9.746], [7.405, 5.312, 7.685], [1.447, 8.373, 9.251], [3.285, 7.091, 7.906], [7.002, 2.208, 8.344], [9.685, 7.836, 5.489], [0.763, 8.198, 13.19], [10.14, 1.963, 10.666], [7.706, 6.132, 10.006], [5.462, 4.463, 10.65], [9.332, 2.396, 12.031], [1.594, 10.634, 14.724], [1.849, 0.12, 11.748], [9.06, 1.262, 9.719], [0.882, 0.982, 10.791], [4.376, 4.826, 8.264], [3.865, 4.812, 10.958], [8.148, 2.718, 13.987], [4.7, 4.121, 15.034], [1.128, 4.491, 9.622], [0.984, 4.418, 8.021], [3.24, 0.234, 10.928], [9.695, 8.026, 12.785], [9.368, 2.627, 7.514], [5.471, 8.674, 13.284], [7.318, 6.586, 5.359], [1.026, 5.926, 5.763], [5.529, 4.662, 5.904], [3.71, 8.413, 19.543], [3.56, 6.894, 22.982], [6.047, 1.647, 24.741], [3.56, 10.393, 22.984], [6.374, 3.34, 20.568], [6.089, 6.894, 22.785], [0.842, 6.89, 22.806], [1.636, 4.571, 20.602], [6.046, 5.145, 24.739], [3.247, 1.64, 24.802], [0.402, 2.998, 18.624], [8.486, 8.642, 24.805], [0.801, 5.14, 24.762], [6.047, 8.65, 24.735], [8.816, 3.387, 22.99], [5.201, 1.551, 16.784], [1.001, 10.584, 20.777], [5.935, 10.463, 20.563], [4.88, 8.749, 21.102], [8.283, 3.63, 20.387], [9.036, 5.09, 17.896], [6.088, 10.401, 22.781], [2.098, 6.891, 24.385], [9.68, 8.871, 17.029], [1.036, 7.697, 17.122], [6.828, 2.162, 17.566], [9.934, 1.638, 23.285], [9.005, 8.653, 19.228], [7.339, 10.392, 24.369], [9.961, 5.431, 21.177], [0.843, 10.392, 22.804], [4.909, 1.809, 21.148], [2.82, 6.544, 19.773], [2.098, 3.389, 24.385], [10.254, 4.026, 15.609], [9.931, 5.138, 23.287], [4.896, 6.414, 18.244], [7.339, 6.891, 24.372], [2.098, 10.391, 24.386], [8.816, 10.39, 22.988], [10.086, 8.515, 21.024], [8.991, 2.083, 17.306], [6.091, 3.39, 22.782], [-0.266, 3.476, 20.512], [7.454, 3.892, 16.357], [0.253, 7.276, 18.848], [7.339, 3.388, 24.371], [3.246, 8.641, 24.801], [4.678, 5.143, 23.266], [0.909, 6.726, 20.724], [3.16, 3.349, 20.679], [0.844, 3.385, 22.803], [3.562, 3.392, 22.986], [6.967, 5.719, 17.725], [3.939, 10.588, 17.045], [0.01, 10.502, 18.914], [4.677, 8.645, 23.263], [4.679, 1.643, 23.265], [2.133, 8.888, 20.578], [0.802, 8.642, 24.762], [8.485, 5.138, 24.803], [6.287, 3.983, 18.603], [9.932, 8.641, 23.287], [4.749, 4.611, 21.035], [10.083, 1.577, 21.197], [2.352, 1.144, 17.834], [0.803, 1.643, 24.762], [8.489, 1.638, 24.804], [5.979, 6.672, 11.863], [8.816, 6.89, 22.993], [3.245, 5.142, 24.8], [7.664, 9.708, 20.13], [0.103, 6.566, 15.608], [0.993, 9.065, 14.584], [2.305, 6.032, 17.214], [3.413, 5.574, 18.427], [2.563, 8.812, 17.708], [6.691, 1.593, 19.445], [7.468, 10.486, 17.052], [8.361, 1.011, 13.223], [0.643, 0.92, 15.799], [6.442, 6.388, 15.94], [4.989, 8.928, 16.312], [2.236, 1.563, 20.646], [5.626, 7.835, 15.05], [7.522, 8.526, 15.142], [0.546, 1.364, 17.697], [3.688, 5.047, 14.264], [1.503, 9.039, 12.004], [8.423, 9.644, 16.006], [9.928, 4.764, 13.237], [3.688, 4.682, 12.54], [8.902, 0.21, 14.711], [9.113, 3.806, 16.808], [1.313, 6.68, 13.369], [0.558, 5.422, 14.467], [4.709, 10.074, 18.934], [7.728, 7.277, 18.664], [3.071, 10.556, 15.273], [1.66, 0.788, 13.227]]}, "run_times": ["melt and quench of 2 cells with the learned potential PET-MAD, 64 runs (172 atoms): 4,335 to 5,712 s each on 4 vCPUs (AMD EPYC).", "r²SCAN relaxation, 128 runs (172 atoms): 114 to 1,247 s each on 16 vCPUs (AMD EPYC, Intel Xeon).", "HSE06 single point, 4 runs (172 atoms): 740 to 2,369 s each on 16 vCPUs (AMD EPYC, Intel Xeon)."]}